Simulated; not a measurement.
{"formula": "La5NiZn4", "space_group": "P4/mmm", "property": "Bader charges", "method": {"name": "r²SCAN, with Bader's analysis of the density", "program": "our DFT code", "known_error": "In our tests on over 100 crystals, our DFT code's and VASP's mean charges of an element differed by 0.01 e in the median, and by about 0.3 e at most, in perchlorates, where our DFT code's match a calculation with all the electrons."}, "notes": ["Sites are numbered by element in the order of the structure's list, and are given only where an element's atoms differ by 0.05 e or more.", "A Bader charge is not an oxidation state: in a salt it's usually smaller, and in an alloy it also counts how the atoms share the space.", "Our own script averages the atoms' charges, and gives any maximum of the density on a bond between two like atoms of a non-metal or metalloid to those atoms.", "Electrons between the atoms, as in an electride, count as an atom's unless the density has a maximum there."], "structure": {"cell": {"a": 3.704, "c": 18.603}, "sites": [["La", "1a", 0, 0, 0], ["La", "2g", 0, 0, 0.2033], ["La", "2g", 0, 0, 0.411], ["Ni", "1d", 0.5, 0.5, 0.5], ["Zn", "2h", 0.5, 0.5, 0.1016], ["Zn", "2h", 0.5, 0.5, 0.3047]], "relaxed_in": "r²SCAN", "starting_structure": "a calculated one from the Alexandria database"}, "values": {"mean_charges_e": {"La": 1.13, "Ni": -1.33, "Zn": -1.08}, "charges_of_unlike_sites_e": {"La1": 1.1, "La2": 1.11, "La3": 1.17}, "mean_basin_volumes_Å3": {"La": 25.0, "Ni": 23.9, "Zn": 26.6}}, "ground_state": {"method": "r²SCAN", "program": "our DFT code", "energy_above_hull_meV_per_atom": 24, "magnetic_order": "none"}, "repeats": [{"of": "Bader's analysis", "report": ["The program critic2 divided VASP's r²SCAN density of our DFT code's structure among the atoms by Bader's method.", "Bader charges, in e, as each element's mean: La +1.12, Ni −1.32 and Zn −1.07.", "Where an element's atoms differ, their charges by site are: La1 +1.10, La2 +1.10 and La3 +1.16."]}], "run_times": {"this_property": ["Our DFT code, r²SCAN single point with Bader charges (10 atoms, 507 k-points): 64 s on 4 vCPUs (Intel Xeon)."]}}